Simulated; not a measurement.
{"material": "amorphous Hf₀.₈Zn₀.₂O₁.₈ on GaN", "family": "amorphous insulators on GaN and silicon carbide", "design": {"channel": "GaN", "host": "Hf", "guest": "Zn", "share": 0.2, "nitrogen": 0}, "what": "one periodic stack of amorphous Hf₀.₈Zn₀.₂O₁.₈ and GaN(0001), with two interfaces", "formula": "Ga120Hf32Zn8H18N120O81", "method": "Quenched from the melt with the learned potential PET-MAD, and partly relaxed in r²SCAN with the channel's inner planes held. The barriers use this stack's line-up, HSE06 edges for the channel, and dielectric-dependent PBE0 edges for the vibrating glass. The channel is two mirrored halves, whose backs are capped with hydrogen and face each other across a gap.", "check_against_measurements": {"summary": "Barriers for holes were compared with 18 photoemission values from three groups, mostly of simple oxides on GaN. A change of insulator within one group's values was 0.63 eV off, against 1.03 eV for predicting no change, but among the metal oxides alone it was hardly better than predicting no change. Barriers for electrons failed the same check (1.6 eV off, no better than no change), and oxynitrides, the interface's own dipole and the other properties are unchecked.", "properties": {"barrier for holes": {"bar": "missed, with an error in a change of 0.63 eV, where 0.5 was allowed and predicting no change gives 1.03", "least_change_taken_as_resolved": "0.65 eV"}}, "failed": {"barrier for electrons": "an error in a change of 1.63 eV, against a bar of 0.50 and 1.60 for predicting no change"}}, "known_limit": "Against 12 measured cases on GaN and SiC, ten of this method's conduction edges were within about 0.8 eV, as often high as low. MgO's was about 3 eV too low, and that of an oxide of Al and Ti 1.5 eV too high. So a change in the barrier for electrons between insulators was no better than predicting none.", "caveats": ["By our own rule, a cell is partly crystallised if its cations' strongest Bragg peak is over half a perfect crystal's. Glassy ones have 0.15 to 0.4 of it, and some lie between.", "The hybrid's gaps of these glasses can miss those of real films by about 2 eV either way. Silica's is 9.9 eV against a measured 8.9 (Afanas'ev and Stesmans, 2000), and MgO's barriers on GaN are 2.3 eV for holes and 0.1 for electrons, against a measured 1.2 and 2.8 (Supardan and colleagues, 2019)."], "against_photoemission": "This very pair wasn't compared. In the check's HfO₂ on GaN, the barrier for holes is 0.31 eV above the median of 2 series of measurements (whose values span 1.3 eV). This design may miss by another amount.", "quench_ps": 13.8, "partly_crystallised": false, "strongest_bragg_peak_of_the_cations": 0.331, "barriers_ev": {"electrons": 1.442, "holes": 1.281}, "r2scan_gap_at_one_k_point_ev": 2.359, "largest_force_left_ev_angstrom": 0.066, "structure_from_learned_potential": {"lattice_angstrom": [[9.567, 5.524, 0.0], [-9.567, 5.524, 0.0], [0.0, 0.0, 46.9]], "sites_fractional": [["Ga", 0.0024, 0.4988, 0.5971], ["Ga", 0.1662, 0.8316, 0.596], ["Ga", 0.0006, 0.9997, 0.5985], ["Ga", 0.17, 0.3337, 0.5992], ["Ga", 0.338, 0.6642, 0.5994], ["Ga", 0.3323, 0.1623, 0.5988], ["Ga", 0.504, 0.4976, 0.5988], ["Ga", 0.67, 0.8318, 0.598], ["Ga", 0.4969, 0.9941, 0.5987], ["Ga", 0.667, 0.3277, 0.5989], ["Ga", 0.8323, 0.6606, 0.5948], ["Ga", 0.8363, 0.1673, 0.5986], ["N", 0.1711, 0.6658, 0.5846], ["N", 0.3334, 0.9984, 0.5844], ["N", 0.1696, 0.1675, 0.5848], ["N", 0.3371, 0.497, 0.5849], ["N", 0.5023, 0.8313, 0.585], ["N", 0.4999, 0.3293, 0.5853], ["N", 0.6661, 0.663, 0.5837], ["N", 0.8347, 0.0006, 0.5847], ["N", 0.6655, 0.1609, 0.5849], ["N", 0.8328, 0.4925, 0.5837], ["N", 0.9988, 0.8316, 0.5839], ["N", 0.0039, 0.3326, 0.5848], ["Ga", 0.1678, 0.6663, 0.5429], ["Ga", 0.3341, 0.0006, 0.5428], ["Ga", 0.1675, 0.1673, 0.5432], ["Ga", 0.3338, 0.4993, 0.5433], ["Ga", 0.5002, 0.833, 0.5433], ["Ga", 0.4999, 0.3329, 0.5434], ["Ga", 0.6656, 0.666, 0.5424], ["Ga", 0.8336, 0.0003, 0.5431], ["Ga", 0.6665, 0.1658, 0.5433], ["Ga", 0.8329, 0.498, 0.5424], ["Ga", 1.0, 0.8339, 0.5424], ["Ga", 0.0007, 0.3328, 0.543], ["N", 0.0, 0.5, 0.5292], ["N", 0.1667, 0.8333, 0.5292], ["N", 0.0, 0.0, 0.5292], ["N", 0.1667, 0.3333, 0.5292], ["N", 0.3333, 0.6667, 0.5292], ["N", 0.3333, 0.1667, 0.5292], ["N", 0.5, 0.5, 0.5292], ["N", 0.6667, 0.8333, 0.5292], ["N", 0.5, 0.0, 0.5292], ["N", 0.6667, 0.3333, 0.5292], ["N", 0.8333, 0.6667, 0.5292], ["N", 0.8333, 0.1667, 0.5292], ["Ga", 0.0, 0.5, 0.4875], ["Ga", 0.1667, 0.8333, 0.4875], ["Ga", 0.0, 0.0, 0.4875], ["Ga", 0.1667, 0.3333, 0.4875], ["Ga", 0.3333, 0.6667, 0.4875], ["Ga", 0.3333, 0.1667, 0.4875], ["Ga", 0.5, 0.5, 0.4875], ["Ga", 0.6667, 0.8333, 0.4875], ["Ga", 0.5, 0.0, 0.4875], ["Ga", 0.6667, 0.3333, 0.4875], ["Ga", 0.8333, 0.6667, 0.4875], ["Ga", 0.8333, 0.1667, 0.4875], ["N", 0.1667, 0.6667, 0.4738], ["N", 0.3333, 1.0, 0.4738], ["N", 0.1667, 0.1667, 0.4738], ["N", 0.3333, 0.5, 0.4738], ["N", 0.5, 0.8333, 0.4738], ["N", 0.5, 0.3333, 0.4738], ["N", 0.6667, 0.6667, 0.4738], ["N", 0.8333, 1.0, 0.4738], ["N", 0.6667, 0.1667, 0.4738], ["N", 0.8333, 0.5, 0.4738], ["N", 0.0, 0.8333, 0.4738], ["N", 1.0, 0.3333, 0.4738], ["Ga", 0.1667, 0.6667, 0.4321], ["Ga", 0.3333, 1.0, 0.4321], ["Ga", 0.1667, 0.1667, 0.4321], ["Ga", 0.3333, 0.5, 0.4321], ["Ga", 0.5, 0.8333, 0.4321], ["Ga", 0.5, 0.3333, 0.4321], ["Ga", 0.6667, 0.6667, 0.4321], ["Ga", 0.8333, 1.0, 0.4321], ["Ga", 0.6667, 0.1667, 0.4321], ["Ga", 0.8333, 0.5, 0.4321], ["Ga", 0.0, 0.8333, 0.4321], ["Ga", 1.0, 0.3333, 0.4321], ["N", 0.0, 0.5, 0.4185], ["N", 0.1667, 0.8333, 0.4185], ["N", 0.0, 0.0, 0.4185], ["N", 0.1667, 0.3333, 0.4185], ["N", 0.3333, 0.6667, 0.4185], ["N", 0.3333, 0.1667, 0.4185], ["N", 0.5, 0.5, 0.4185], ["N", 0.6667, 0.8333, 0.4185], ["N", 0.5, 0.0, 0.4185], ["N", 0.6667, 0.3333, 0.4185], ["N", 0.8333, 0.6667, 0.4185], ["N", 0.8333, 0.1667, 0.4185], ["Ga", 0.0, 0.5, 0.3767], ["Ga", 0.1667, 0.8333, 0.3767], ["Ga", 0.0, 0.0, 0.3767], ["Ga", 0.1667, 0.3333, 0.3767], ["Ga", 0.3333, 0.6667, 0.3767], ["Ga", 0.3333, 0.1667, 0.3767], ["Ga", 0.5, 0.5, 0.3767], ["Ga", 0.6667, 0.8333, 0.3767], ["Ga", 0.5, 0.0, 0.3767], ["Ga", 0.6667, 0.3333, 0.3767], ["Ga", 0.8333, 0.6667, 0.3767], ["Ga", 0.8333, 0.1667, 0.3767], ["N", 0.1667, 0.6667, 0.3631], ["N", 0.3333, 1.0, 0.3631], ["N", 0.1667, 0.1667, 0.3631], ["N", 0.3333, 0.5, 0.3631], ["N", 0.5, 0.8333, 0.3631], ["N", 0.5, 0.3333, 0.3631], ["N", 0.6667, 0.6667, 0.3631], ["N", 0.8333, 1.0, 0.3631], ["N", 0.6667, 0.1667, 0.3631], ["N", 0.8333, 0.5, 0.3631], ["N", 0.0, 0.8333, 0.3631], ["N", 1.0, 0.3333, 0.3631], ["H", 0.3333, 1.0, 0.3413], ["H", 0.1667, 0.1667, 0.3413], ["H", 0.3333, 0.5, 0.3413], ["H", 0.5, 0.8333, 0.3413], ["H", 0.6667, 0.6667, 0.3413], ["H", 0.6667, 0.1667, 0.3413], ["H", 0.8333, 0.5, 0.3413], ["H", 0.0, 0.8333, 0.3413], ["H", 1.0, 0.3333, 0.3413], ["Ga", 0.997, 0.4995, 0.9993], ["Ga", 0.164, 0.8369, 0.9992], ["Ga", 0.0028, 0.0023, 0.0003], ["Ga", 0.1655, 0.3368, 0.9982], ["Ga", 0.3295, 0.668, 0.0006], ["Ga", 0.3352, 0.1702, 0.9997], ["Ga", 0.4983, 0.5006, 1.0], ["Ga", 0.6666, 0.8362, 0.9997], ["Ga", 0.5011, 0.0053, 0.0014], ["Ga", 0.6694, 0.3367, 0.0], ["Ga", 0.8308, 0.6689, 0.9993], ["Ga", 0.8354, 0.1713, 0.0019], ["N", 0.1623, 0.6688, 0.0132], ["N", 0.3312, 0.0022, 0.0139], ["N", 0.1683, 0.1717, 0.0128], ["N", 0.3318, 0.5021, 0.0131], ["N", 0.498, 0.8349, 0.0132], ["N", 0.5022, 0.3356, 0.0137], ["N", 0.6635, 0.6686, 0.0136], ["N", 0.8355, 0.0028, 0.0139], ["N", 0.6679, 0.1697, 0.0143], ["N", 0.834, 0.5034, 0.0134], ["N", 0.9983, 0.8342, 0.0134], ["N", 0.0028, 0.3371, 0.0141], ["Ga", 0.1656, 0.6669, 0.055], ["Ga", 0.3326, 0.0002, 0.0553], ["Ga", 0.1671, 0.1678, 0.0548], ["Ga", 0.3331, 0.4999, 0.055], ["Ga", 0.5, 0.8333, 0.0552], ["Ga", 0.5005, 0.3335, 0.0552], ["Ga", 0.6663, 0.6669, 0.0551], ["Ga", 0.8338, 0.0001, 0.0553], ["Ga", 0.6669, 0.1673, 0.0557], ["Ga", 0.8337, 0.5006, 0.055], ["Ga", 0.9998, 0.8331, 0.0551], ["Ga", 0.0013, 0.3344, 0.0554], ["N", 0.0, 0.5, 0.069], ["N", 0.1667, 0.8333, 0.069], ["N", 0.0, 0.0, 0.069], ["N", 0.1667, 0.3333, 0.069], ["N", 0.3333, 0.6667, 0.069], ["N", 0.3333, 0.1667, 0.069], ["N", 0.5, 0.5, 0.069], ["N", 0.6667, 0.8333, 0.069], ["N", 0.5, 0.0, 0.069], ["N", 0.6667, 0.3333, 0.069], ["N", 0.8333, 0.6667, 0.069], ["N", 0.8333, 0.1667, 0.069], ["Ga", 0.0, 0.5, 0.1108], ["Ga", 0.1667, 0.8333, 0.1108], ["Ga", 0.0, 0.0, 0.1108], ["Ga", 0.1667, 0.3333, 0.1108], ["Ga", 0.3333, 0.6667, 0.1108], ["Ga", 0.3333, 0.1667, 0.1108], ["Ga", 0.5, 0.5, 0.1108], ["Ga", 0.6667, 0.8333, 0.1108], ["Ga", 0.5, 0.0, 0.1108], ["Ga", 0.6667, 0.3333, 0.1108], ["Ga", 0.8333, 0.6667, 0.1108], ["Ga", 0.8333, 0.1667, 0.1108], ["N", 0.1667, 0.6667, 0.1244], ["N", 0.3333, 1.0, 0.1244], ["N", 0.1667, 0.1667, 0.1244], ["N", 0.3333, 0.5, 0.1244], ["N", 0.5, 0.8333, 0.1244], ["N", 0.5, 0.3333, 0.1244], ["N", 0.6667, 0.6667, 0.1244], ["N", 0.8333, 1.0, 0.1244], ["N", 0.6667, 0.1667, 0.1244], ["N", 0.8333, 0.5, 0.1244], ["N", 0.0, 0.8333, 0.1244], ["N", 1.0, 0.3333, 0.1244], ["Ga", 0.1667, 0.6667, 0.1661], ["Ga", 0.3333, 1.0, 0.1661], ["Ga", 0.1667, 0.1667, 0.1661], ["Ga", 0.3333, 0.5, 0.1661], ["Ga", 0.5, 0.8333, 0.1661], ["Ga", 0.5, 0.3333, 0.1661], ["Ga", 0.6667, 0.6667, 0.1661], ["Ga", 0.8333, 1.0, 0.1661], ["Ga", 0.6667, 0.1667, 0.1661], ["Ga", 0.8333, 0.5, 0.1661], ["Ga", 0.0, 0.8333, 0.1661], ["Ga", 1.0, 0.3333, 0.1661], ["N", 0.0, 0.5, 0.1798], ["N", 0.1667, 0.8333, 0.1798], ["N", 0.0, 0.0, 0.1798], ["N", 0.1667, 0.3333, 0.1798], ["N", 0.3333, 0.6667, 0.1798], ["N", 0.3333, 0.1667, 0.1798], ["N", 0.5, 0.5, 0.1798], ["N", 0.6667, 0.8333, 0.1798], ["N", 0.5, 0.0, 0.1798], ["N", 0.6667, 0.3333, 0.1798], ["N", 0.8333, 0.6667, 0.1798], ["N", 0.8333, 0.1667, 0.1798], ["Ga", 0.0, 0.5, 0.2215], ["Ga", 0.1667, 0.8333, 0.2215], ["Ga", 0.0, 0.0, 0.2215], ["Ga", 0.1667, 0.3333, 0.2215], ["Ga", 0.3333, 0.6667, 0.2215], ["Ga", 0.3333, 0.1667, 0.2215], ["Ga", 0.5, 0.5, 0.2215], ["Ga", 0.6667, 0.8333, 0.2215], ["Ga", 0.5, 0.0, 0.2215], ["Ga", 0.6667, 0.3333, 0.2215], ["Ga", 0.8333, 0.6667, 0.2215], ["Ga", 0.8333, 0.1667, 0.2215], ["N", 0.1667, 0.6667, 0.2352], ["N", 0.3333, 1.0, 0.2352], ["N", 0.1667, 0.1667, 0.2352], ["N", 0.3333, 0.5, 0.2352], ["N", 0.5, 0.8333, 0.2352], ["N", 0.5, 0.3333, 0.2352], ["N", 0.6667, 0.6667, 0.2352], ["N", 0.8333, 1.0, 0.2352], ["N", 0.6667, 0.1667, 0.2352], ["N", 0.8333, 0.5, 0.2352], ["N", 0.0, 0.8333, 0.2352], ["N", 1.0, 0.3333, 0.2352], ["H", 0.3333, 1.0, 0.2569], ["H", 0.1667, 0.1667, 0.2569], ["H", 0.3333, 0.5, 0.2569], ["H", 0.5, 0.8333, 0.2569], ["H", 0.6667, 0.6667, 0.2569], ["H", 0.6667, 0.1667, 0.2569], ["H", 0.8333, 0.5, 0.2569], ["H", 0.0, 0.8333, 0.2569], ["H", 1.0, 0.3333, 0.2569], ["O", 0.5274, 0.4956, 0.6396], ["Hf", 0.7012, 0.6821, 0.6597], ["O", 0.6246, 0.2002, 0.9086], ["O", 0.0055, 0.0042, 0.9604], ["O", 0.5029, 0.6452, 0.7476], ["O", 0.6414, 0.3, 0.6378], ["O", 0.7675, 0.3995, 0.8558], ["O", 0.1577, 0.8298, 0.6359], ["O", 0.1064, 0.0099, 0.7802], ["O", 0.0047, 0.5101, 0.6367], ["O", 0.1881, 0.5408, 0.751], ["O", 0.7585, 0.1423, 0.8508], ["O", 0.1741, 0.0069, 0.6862], ["Hf", 0.3473, 0.8567, 0.9397], ["O", 0.8695, 0.9312, 0.841], ["Hf", 0.1026, 0.946, 0.9268], ["O", 0.9734, 0.4806, 0.7993], ["O", 0.4764, 0.9793, 0.6384], ["Hf", 0.997, 0.0802, 0.7611], ["O", 0.2685, 0.55, 0.8063], ["O", 0.6306, 0.6858, 0.9094], ["Zn", 0.503, 0.1856, 0.9423], ["O", 0.8022, 0.119, 0.9111], ["O", 0.4905, 0.0163, 0.9621], ["Hf", 0.9974, 0.6738, 0.6585], ["Hf", 0.3363, 0.4875, 0.7701], ["Hf", 0.5037, 0.3043, 0.6642], ["O", 0.6025, 0.8277, 0.8083], ["O", 0.8284, 0.6363, 0.6341], ["O", 0.1528, 0.912, 0.8442], ["O", 0.4876, 0.1266, 0.6824], ["Hf", 0.2181, 0.9621, 0.8042], ["Hf", 0.4534, 0.6648, 0.8297], ["O", 0.9576, 0.985, 0.7249], ["Hf", 0.7878, 0.3069, 0.8195], ["O", 0.715, 0.3995, 0.79], ["O", 0.4383, 0.3798, 0.7535], ["Zn", 0.5166, 0.3099, 0.7838], ["O", 0.0576, 0.7406, 0.7968], ["Hf", 0.3398, 0.5097, 0.6656], ["O", 0.9887, 0.4696, 0.96], ["Hf", 0.1613, 0.6514, 0.816], ["O", 0.6274, 0.8615, 0.8677], ["Hf", 0.245, 0.8382, 0.8747], ["O", 0.9067, 0.1939, 0.7423], ["O", 0.9169, 0.2225, 0.8023], ["Zn", 0.6204, 0.3472, 0.8849], ["Hf", 0.9228, 0.5747, 0.8827], ["O", 0.9063, 0.9189, 0.9097], ["Hf", 0.115, 0.618, 0.7188], ["O", 0.3404, 0.7189, 0.8557], ["Hf", 0.5636, 0.5219, 0.7246], ["O", 0.1789, 0.3586, 0.958], ["O", 0.3996, 0.1393, 0.803], ["Hf", 0.8872, 0.5977, 0.7731], ["O", 0.8301, 0.6768, 0.8633], ["O", 0.3416, 0.3287, 0.6809], ["O", 0.0515, 0.7728, 0.8989], ["O", 0.2494, 0.6917, 0.9077], ["Hf", 0.9878, 0.3565, 0.6665], ["O", 0.6822, 0.8659, 0.9612], ["O", 0.3194, 0.8465, 0.8056], ["O", 0.175, 0.3444, 0.6398], ["Hf", 0.3063, 0.9593, 0.6658], ["Hf", 0.8181, 0.309, 0.933], ["O", 0.505, 0.8769, 0.9123], ["Hf", 0.316, 0.3175, 0.9324], ["O", 0.8026, 0.269, 0.6876], ["O", 0.2958, 0.9625, 0.9107], ["O", 0.3571, 0.6434, 0.6372], ["O", 0.8087, 0.6964, 0.7988], ["O", 0.4465, 0.9995, 0.8619], ["Hf", 0.1464, 0.1526, 0.6649], ["O", 0.964, 0.5287, 0.6888], ["O", 0.8077, 0.6639, 0.961], ["Zn", 0.017, 0.8588, 0.713], ["O", 0.2013, 0.7753, 0.6884], ["Hf", 0.6282, 0.0423, 0.8846], ["O", 0.6965, 0.8172, 0.6361], ["O", 0.3114, 0.4899, 0.9124], ["O", 0.8473, 0.1809, 0.9623], ["O", 0.1732, 0.8578, 0.9593], ["Zn", 0.7866, 0.4019, 0.7108], ["Hf", 0.442, 0.6801, 0.8937], ["Zn", 0.4825, 0.024, 0.8215], ["O", 0.6359, 0.4267, 0.6971], ["O", 0.9155, 0.4586, 0.7432], ["O", 0.3432, 0.1848, 0.9603], ["Hf", 0.1574, 0.5119, 0.934], ["O", 0.3282, 0.1493, 0.6397], ["Hf", 0.6725, 0.7319, 0.7787], ["O", 0.5025, 0.559, 0.7987], ["Zn", 0.8517, 0.0733, 0.707], ["O", 0.6531, 0.117, 0.8028], ["O", 0.1545, 0.298, 0.7684], ["Zn", 0.9395, 0.7979, 0.8304], ["Hf", 0.6563, 0.5526, 0.9349], ["O", 0.024, 0.0255, 0.6363], ["O", 0.0338, 0.7249, 0.7384], ["O", 0.2998, 0.673, 0.961], ["Hf", 0.0026, 0.3571, 0.7668], ["O", 0.8384, 0.1952, 0.6377], ["O", 0.7766, 0.4867, 0.9133], ["Hf", 0.778, 0.8136, 0.8781], ["O", 0.4976, 0.3668, 0.9114], ["O", 0.4884, 0.4815, 0.9605], ["Hf", 0.8398, 0.0101, 0.9415], ["O", 0.081, 0.6397, 0.8537], ["O", 0.0167, 0.2024, 0.6839], ["Hf", 0.7748, 0.0217, 0.8188], ["O", 0.1847, 0.1409, 0.9136], ["O", 0.4885, 0.5838, 0.862], ["O", 0.5356, 0.6144, 0.6887], ["O", 0.883, 0.7402, 0.6826], ["O", 0.7362, 0.622, 0.7475], ["O", 0.6802, 0.3324, 0.9605], ["O", 0.8143, 0.9469, 0.7791], ["Hf", 0.6579, 0.1063, 0.6633], ["O", 0.1807, 0.4986, 0.6886], ["O", 0.9846, 0.4369, 0.9063], ["O", 0.6833, 0.9819, 0.6868]]}, "structure_after_r2scan": {"lattice_angstrom": [[9.567, 5.524, 0.0], [-9.567, 5.524, 0.0], [0.0, 0.0, 46.9]], "sites_fractional": [["Ga", 0.0028, 0.4992, 0.5972], ["Ga", 0.1663, 0.8318, 0.5961], ["Ga", 0.001, 1.0, 0.5986], ["Ga", 0.1704, 0.3338, 0.5992], ["Ga", 0.3388, 0.6644, 0.5995], ["Ga", 0.3328, 0.1626, 0.5989], ["Ga", 0.5045, 0.4975, 0.5989], ["Ga", 0.6706, 0.8321, 0.5981], ["Ga", 0.4973, 0.9941, 0.5987], ["Ga", 0.6671, 0.3278, 0.5992], ["Ga", 0.8329, 0.6607, 0.5948], ["Ga", 0.8364, 0.1676, 0.5987], ["N", 0.1717, 0.6661, 0.5847], ["N", 0.3338, 0.9985, 0.5845], ["N", 0.1701, 0.1677, 0.5849], ["N", 0.3376, 0.4971, 0.585], ["N", 0.5029, 0.8313, 0.585], ["N", 0.5004, 0.3294, 0.5853], ["N", 0.6666, 0.6632, 0.5838], ["N", 0.8352, 0.001, 0.5848], ["N", 0.6658, 0.1613, 0.5851], ["N", 0.833, 0.4924, 0.5838], ["N", 0.9992, 0.832, 0.5839], ["N", 0.0042, 0.3329, 0.5849], ["Ga", 0.1679, 0.6664, 0.543], ["Ga", 0.3341, 0.0006, 0.5428], ["Ga", 0.1675, 0.1674, 0.5433], ["Ga", 0.3339, 0.4994, 0.5434], ["Ga", 0.5003, 0.8331, 0.5433], ["Ga", 0.5, 0.333, 0.5435], ["Ga", 0.6657, 0.6661, 0.5425], ["Ga", 0.8336, 0.0004, 0.5432], ["Ga", 0.6665, 0.1659, 0.5434], ["Ga", 0.8328, 0.498, 0.5425], ["Ga", 1.0, 0.834, 0.5425], ["Ga", 0.0008, 0.3329, 0.5431], ["N", 0.0, 0.5, 0.5292], ["N", 0.1667, 0.8333, 0.5292], ["N", 0.0, 0.0, 0.5292], ["N", 0.1667, 0.3333, 0.5292], ["N", 0.3333, 0.6667, 0.5292], ["N", 0.3333, 0.1667, 0.5292], ["N", 0.5, 0.5, 0.5292], ["N", 0.6667, 0.8333, 0.5292], ["N", 0.5, 0.0, 0.5292], ["N", 0.6667, 0.3333, 0.5292], ["N", 0.8333, 0.6667, 0.5292], ["N", 0.8333, 0.1667, 0.5292], ["Ga", 0.0, 0.5, 0.4875], ["Ga", 0.1667, 0.8333, 0.4875], ["Ga", 0.0, 0.0, 0.4875], ["Ga", 0.1667, 0.3333, 0.4875], ["Ga", 0.3333, 0.6667, 0.4875], ["Ga", 0.3333, 0.1667, 0.4875], ["Ga", 0.5, 0.5, 0.4875], ["Ga", 0.6667, 0.8333, 0.4875], ["Ga", 0.5, 0.0, 0.4875], ["Ga", 0.6667, 0.3333, 0.4875], ["Ga", 0.8333, 0.6667, 0.4875], ["Ga", 0.8333, 0.1667, 0.4875], ["N", 0.1667, 0.6667, 0.4738], ["N", 0.3333, 1.0, 0.4738], ["N", 0.1667, 0.1667, 0.4738], ["N", 0.3333, 0.5, 0.4738], ["N", 0.5, 0.8333, 0.4738], ["N", 0.5, 0.3333, 0.4738], ["N", 0.6667, 0.6667, 0.4738], ["N", 0.8333, 1.0, 0.4738], ["N", 0.6667, 0.1667, 0.4738], ["N", 0.8333, 0.5, 0.4738], ["N", 0.0, 0.8333, 0.4738], ["N", 1.0, 0.3333, 0.4738], ["Ga", 0.1667, 0.6667, 0.4321], ["Ga", 0.3333, 1.0, 0.4321], ["Ga", 0.1667, 0.1667, 0.4321], ["Ga", 0.3333, 0.5, 0.4321], ["Ga", 0.5, 0.8333, 0.4321], ["Ga", 0.5, 0.3333, 0.4321], ["Ga", 0.6667, 0.6667, 0.4321], ["Ga", 0.8333, 1.0, 0.4321], ["Ga", 0.6667, 0.1667, 0.4321], ["Ga", 0.8333, 0.5, 0.4321], ["Ga", 0.0, 0.8333, 0.4321], ["Ga", 1.0, 0.3333, 0.4321], ["N", 0.0, 0.5, 0.4185], ["N", 0.1667, 0.8333, 0.4185], ["N", 0.0, 0.0, 0.4185], ["N", 0.1667, 0.3333, 0.4185], ["N", 0.3333, 0.6667, 0.4185], ["N", 0.3333, 0.1667, 0.4185], ["N", 0.5, 0.5, 0.4185], ["N", 0.6667, 0.8333, 0.4185], ["N", 0.5, 0.0, 0.4185], ["N", 0.6667, 0.3333, 0.4185], ["N", 0.8333, 0.6667, 0.4185], ["N", 0.8333, 0.1667, 0.4185], ["Ga", 0.0, 0.5, 0.3767], ["Ga", 0.1667, 0.8333, 0.3767], ["Ga", 0.0, 0.0, 0.3767], ["Ga", 0.1667, 0.3333, 0.3767], ["Ga", 0.3333, 0.6667, 0.3767], ["Ga", 0.3333, 0.1667, 0.3767], ["Ga", 0.5, 0.5, 0.3767], ["Ga", 0.6667, 0.8333, 0.3767], ["Ga", 0.5, 0.0, 0.3767], ["Ga", 0.6667, 0.3333, 0.3767], ["Ga", 0.8333, 0.6667, 0.3767], ["Ga", 0.8333, 0.1667, 0.3767], ["N", 0.1667, 0.6667, 0.3631], ["N", 0.3333, 1.0, 0.3631], ["N", 0.1667, 0.1667, 0.3631], ["N", 0.3333, 0.5, 0.3631], ["N", 0.5, 0.8333, 0.3631], ["N", 0.5, 0.3333, 0.3631], ["N", 0.6667, 0.6667, 0.3631], ["N", 0.8333, 1.0, 0.3631], ["N", 0.6667, 0.1667, 0.3631], ["N", 0.8333, 0.5, 0.3631], ["N", 0.0, 0.8333, 0.3631], ["N", 1.0, 0.3333, 0.3631], ["H", 0.3333, 1.0, 0.3413], ["H", 0.1667, 0.1667, 0.3413], ["H", 0.3333, 0.5, 0.3413], ["H", 0.5, 0.8333, 0.3413], ["H", 0.6667, 0.6667, 0.3413], ["H", 0.6667, 0.1667, 0.3413], ["H", 0.8333, 0.5, 0.3413], ["H", 0.0, 0.8333, 0.3413], ["H", 1.0, 0.3333, 0.3413], ["Ga", 0.9958, 0.4993, 0.9994], ["Ga", 0.1627, 0.837, 0.9994], ["Ga", 0.0013, 0.0022, 0.0006], ["Ga", 0.1645, 0.3368, 0.9985], ["Ga", 0.3283, 0.6681, 0.0006], ["Ga", 0.3338, 0.1701, 0.9998], ["Ga", 0.4974, 0.5006, 0.0001], ["Ga", 0.6651, 0.8359, 1.0], ["Ga", 0.4998, 0.0052, 0.0013], ["Ga", 0.668, 0.3362, 0.9999], ["Ga", 0.8293, 0.6685, 0.9993], ["Ga", 0.8346, 0.1713, 0.002], ["N", 0.1612, 0.6688, 0.0132], ["N", 0.3302, 0.0022, 0.0139], ["N", 0.1672, 0.1717, 0.013], ["N", 0.331, 0.5024, 0.0131], ["N", 0.4968, 0.835, 0.0133], ["N", 0.5012, 0.3355, 0.0137], ["N", 0.6625, 0.6684, 0.0137], ["N", 0.8343, 0.0028, 0.014], ["N", 0.6669, 0.1695, 0.0143], ["N", 0.8327, 0.5032, 0.0134], ["N", 0.9969, 0.8341, 0.0134], ["N", 0.002, 0.3371, 0.0142], ["Ga", 0.1654, 0.6669, 0.055], ["Ga", 0.3325, 0.0003, 0.0553], ["Ga", 0.167, 0.1679, 0.0549], ["Ga", 0.3329, 0.5, 0.055], ["Ga", 0.4997, 0.8334, 0.0552], ["Ga", 0.5004, 0.3336, 0.0552], ["Ga", 0.6662, 0.6668, 0.0551], ["Ga", 0.8336, 0.0002, 0.0554], ["Ga", 0.6667, 0.1673, 0.0557], ["Ga", 0.8335, 0.5006, 0.055], ["Ga", 0.9995, 0.833, 0.0551], ["Ga", 0.0012, 0.3343, 0.0554], ["N", 0.0, 0.5, 0.069], ["N", 0.1667, 0.8333, 0.069], ["N", 0.0, 0.0, 0.069], ["N", 0.1667, 0.3333, 0.069], ["N", 0.3333, 0.6667, 0.069], ["N", 0.3333, 0.1667, 0.069], ["N", 0.5, 0.5, 0.069], ["N", 0.6667, 0.8333, 0.069], ["N", 0.5, 0.0, 0.069], ["N", 0.6667, 0.3333, 0.069], ["N", 0.8333, 0.6667, 0.069], ["N", 0.8333, 0.1667, 0.069], ["Ga", 0.0, 0.5, 0.1108], ["Ga", 0.1667, 0.8333, 0.1108], ["Ga", 0.0, 0.0, 0.1108], ["Ga", 0.1667, 0.3333, 0.1108], ["Ga", 0.3333, 0.6667, 0.1108], ["Ga", 0.3333, 0.1667, 0.1108], ["Ga", 0.5, 0.5, 0.1108], ["Ga", 0.6667, 0.8333, 0.1108], ["Ga", 0.5, 0.0, 0.1108], ["Ga", 0.6667, 0.3333, 0.1108], ["Ga", 0.8333, 0.6667, 0.1108], ["Ga", 0.8333, 0.1667, 0.1108], ["N", 0.1667, 0.6667, 0.1244], ["N", 0.3333, 1.0, 0.1244], ["N", 0.1667, 0.1667, 0.1244], ["N", 0.3333, 0.5, 0.1244], ["N", 0.5, 0.8333, 0.1244], ["N", 0.5, 0.3333, 0.1244], ["N", 0.6667, 0.6667, 0.1244], ["N", 0.8333, 1.0, 0.1244], ["N", 0.6667, 0.1667, 0.1244], ["N", 0.8333, 0.5, 0.1244], ["N", 0.0, 0.8333, 0.1244], ["N", 1.0, 0.3333, 0.1244], ["Ga", 0.1667, 0.6667, 0.1661], ["Ga", 0.3333, 1.0, 0.1661], ["Ga", 0.1667, 0.1667, 0.1661], ["Ga", 0.3333, 0.5, 0.1661], ["Ga", 0.5, 0.8333, 0.1661], ["Ga", 0.5, 0.3333, 0.1661], ["Ga", 0.6667, 0.6667, 0.1661], ["Ga", 0.8333, 1.0, 0.1661], ["Ga", 0.6667, 0.1667, 0.1661], ["Ga", 0.8333, 0.5, 0.1661], ["Ga", 0.0, 0.8333, 0.1661], ["Ga", 1.0, 0.3333, 0.1661], ["N", 0.0, 0.5, 0.1798], ["N", 0.1667, 0.8333, 0.1798], ["N", 0.0, 0.0, 0.1798], ["N", 0.1667, 0.3333, 0.1798], ["N", 0.3333, 0.6667, 0.1798], ["N", 0.3333, 0.1667, 0.1798], ["N", 0.5, 0.5, 0.1798], ["N", 0.6667, 0.8333, 0.1798], ["N", 0.5, 0.0, 0.1798], ["N", 0.6667, 0.3333, 0.1798], ["N", 0.8333, 0.6667, 0.1798], ["N", 0.8333, 0.1667, 0.1798], ["Ga", 0.0, 0.5, 0.2215], ["Ga", 0.1667, 0.8333, 0.2215], ["Ga", 0.0, 0.0, 0.2215], ["Ga", 0.1667, 0.3333, 0.2215], ["Ga", 0.3333, 0.6667, 0.2215], ["Ga", 0.3333, 0.1667, 0.2215], ["Ga", 0.5, 0.5, 0.2215], ["Ga", 0.6667, 0.8333, 0.2215], ["Ga", 0.5, 0.0, 0.2215], ["Ga", 0.6667, 0.3333, 0.2215], ["Ga", 0.8333, 0.6667, 0.2215], ["Ga", 0.8333, 0.1667, 0.2215], ["N", 0.1667, 0.6667, 0.2352], ["N", 0.3333, 1.0, 0.2352], ["N", 0.1667, 0.1667, 0.2352], ["N", 0.3333, 0.5, 0.2352], ["N", 0.5, 0.8333, 0.2352], ["N", 0.5, 0.3333, 0.2352], ["N", 0.6667, 0.6667, 0.2352], ["N", 0.8333, 1.0, 0.2352], ["N", 0.6667, 0.1667, 0.2352], ["N", 0.8333, 0.5, 0.2352], ["N", 0.0, 0.8333, 0.2352], ["N", 1.0, 0.3333, 0.2352], ["H", 0.3333, 1.0, 0.2569], ["H", 0.1667, 0.1667, 0.2569], ["H", 0.3333, 0.5, 0.2569], ["H", 0.5, 0.8333, 0.2569], ["H", 0.6667, 0.6667, 0.2569], ["H", 0.6667, 0.1667, 0.2569], ["H", 0.8333, 0.5, 0.2569], ["H", 0.0, 0.8333, 0.2569], ["H", 1.0, 0.3333, 0.2569], ["O", 0.5276, 0.4957, 0.6396], ["Hf", 0.7017, 0.6827, 0.6594], ["O", 0.6215, 0.1996, 0.9083], ["O", 0.0015, 0.0032, 0.9608], ["O", 0.5118, 0.652, 0.7481], ["O", 0.6415, 0.3014, 0.6381], ["O", 0.7684, 0.402, 0.856], ["O", 0.1564, 0.8311, 0.6358], ["O", 0.1169, 0.0135, 0.7784], ["O", 0.0056, 0.5115, 0.6367], ["O", 0.1951, 0.5449, 0.7508], ["O", 0.7559, 0.141, 0.8511], ["O", 0.1753, 0.0086, 0.6863], ["Hf", 0.3429, 0.8565, 0.9397], ["O", 0.8681, 0.9368, 0.8425], ["Hf", 0.0984, 0.9457, 0.927], ["O", 0.9777, 0.4853, 0.7997], ["O", 0.4767, 0.9804, 0.6383], ["Hf", 0.0065, 0.0848, 0.7603], ["O", 0.2763, 0.5583, 0.8062], ["O", 0.6246, 0.6857, 0.9096], ["Zn", 0.4981, 0.1851, 0.9416], ["O", 0.796, 0.1155, 0.9113], ["O", 0.4864, 0.015, 0.9621], ["Hf", 0.9978, 0.6736, 0.6588], ["Hf", 0.3429, 0.4946, 0.7704], ["Hf", 0.5035, 0.3046, 0.6648], ["O", 0.611, 0.8361, 0.8079], ["O", 0.8294, 0.6373, 0.634], ["O", 0.149, 0.9127, 0.8436], ["O", 0.487, 0.1264, 0.6825], ["Hf", 0.2223, 0.9635, 0.8039], ["Hf", 0.4602, 0.6754, 0.83], ["O", 0.9585, 0.9866, 0.7245], ["Hf", 0.7908, 0.3124, 0.8195], ["O", 0.7191, 0.4037, 0.79], ["O", 0.4449, 0.3862, 0.7537], ["Zn", 0.5206, 0.3128, 0.7839], ["O", 0.0719, 0.745, 0.7948], ["Hf", 0.3415, 0.5107, 0.6656], ["O", 0.9858, 0.4684, 0.9602], ["Hf", 0.1667, 0.6552, 0.8166], ["O", 0.6169, 0.8547, 0.8674], ["Hf", 0.2414, 0.8388, 0.8746], ["O", 0.913, 0.1982, 0.7431], ["O", 0.922, 0.2307, 0.8032], ["Zn", 0.6181, 0.348, 0.8848], ["Hf", 0.9202, 0.5753, 0.8828], ["O", 0.9011, 0.9163, 0.91], ["Hf", 0.1183, 0.6187, 0.7185], ["O", 0.3345, 0.7177, 0.8554], ["Hf", 0.571, 0.5284, 0.7252], ["O", 0.1764, 0.3583, 0.9584], ["O", 0.4031, 0.1431, 0.8035], ["Hf", 0.8965, 0.6043, 0.773], ["O", 0.8269, 0.679, 0.8641], ["O", 0.34, 0.3279, 0.6806], ["O", 0.0486, 0.7735, 0.8991], ["O", 0.2439, 0.6914, 0.9078], ["Hf", 0.988, 0.3571, 0.6665], ["O", 0.6793, 0.8646, 0.9615], ["O", 0.3269, 0.8518, 0.8068], ["O", 0.1754, 0.345, 0.6398], ["Hf", 0.3058, 0.9597, 0.6655], ["Hf", 0.8149, 0.3068, 0.9331], ["O", 0.4998, 0.8755, 0.9121], ["Hf", 0.3119, 0.3168, 0.9325], ["O", 0.8029, 0.2692, 0.6878], ["O", 0.2915, 0.9631, 0.9109], ["O", 0.3583, 0.6444, 0.6373], ["O", 0.8211, 0.7053, 0.7994], ["O", 0.4432, 0.0009, 0.8623], ["Hf", 0.1458, 0.1534, 0.6651], ["O", 0.9646, 0.5281, 0.6889], ["O", 0.8035, 0.6626, 0.961], ["Zn", 0.0178, 0.8598, 0.7127], ["O", 0.1996, 0.7754, 0.688], ["Hf", 0.6238, 0.0409, 0.8844], ["O", 0.695, 0.8181, 0.6363], ["O", 0.3064, 0.4884, 0.9125], ["O", 0.8455, 0.1797, 0.9625], ["O", 0.1693, 0.8571, 0.9595], ["Zn", 0.7884, 0.4016, 0.7115], ["Hf", 0.4364, 0.6782, 0.8936], ["Zn", 0.4875, 0.0314, 0.8219], ["O", 0.635, 0.4237, 0.6982], ["O", 0.9216, 0.4618, 0.7435], ["O", 0.3392, 0.1848, 0.9605], ["Hf", 0.1541, 0.5119, 0.934], ["O", 0.3282, 0.15, 0.6397], ["Hf", 0.6816, 0.7378, 0.7792], ["O", 0.5114, 0.5692, 0.7994], ["Zn", 0.8509, 0.0766, 0.7078], ["O", 0.6577, 0.1222, 0.8027], ["O", 0.1614, 0.3034, 0.7693], ["Zn", 0.9421, 0.8082, 0.8319], ["Hf", 0.6525, 0.5529, 0.9347], ["O", 0.0231, 0.0264, 0.6365], ["O", 0.0369, 0.7268, 0.7378], ["O", 0.2963, 0.6733, 0.9612], ["Hf", 0.0095, 0.3617, 0.7674], ["O", 0.8379, 0.1959, 0.6378], ["O", 0.7736, 0.4868, 0.9134], ["Hf", 0.773, 0.8138, 0.8783], ["O", 0.4941, 0.365, 0.9119], ["O", 0.4866, 0.4819, 0.9607], ["Hf", 0.836, 0.0084, 0.9417], ["O", 0.0778, 0.6423, 0.8538], ["O", 0.0169, 0.2042, 0.6842], ["Hf", 0.7809, 0.0293, 0.8182], ["O", 0.1788, 0.1408, 0.9138], ["O", 0.4822, 0.5824, 0.8618], ["O", 0.5373, 0.6142, 0.6888], ["O", 0.881, 0.7373, 0.6829], ["O", 0.7431, 0.6269, 0.7483], ["O", 0.6767, 0.3293, 0.9604], ["O", 0.8282, 0.9535, 0.7799], ["Hf", 0.6571, 0.107, 0.6636], ["O", 0.1828, 0.5004, 0.6886], ["O", 0.9813, 0.436, 0.9067], ["O", 0.6808, 0.9837, 0.6879]]}, "definitions": "The barrier for holes is the channel's valence edge less the insulator's, and that for electrons is the insulator's conduction edge less the channel's. By our own rule, the glass's valence edge passes over one filled level for every 20 anions, which in oxides usually puts it 0.2 to 0.7 eV under the highest, and with nitrogen can put it further. Its conduction edge passes over up to as many empty levels that are spread over fewer than ten atoms.", "run_times": ["r²SCAN and HSE06 on the channel's crystal (4 atoms): 11 s on 16 vCPUs (Intel Xeon).", "melt, quench and vibrations of the glass with PET-MAD, 6 runs (98 atoms): 1,571 to 3,430 s each on 4 vCPUs (AMD EPYC).", "r²SCAN relaxation of the glass in the DFT code, 6 runs (98 atoms): 182 to 268 s each on 16 vCPUs (AMD EPYC, Intel Xeon).", "levels of the glass in the DFT code, once with HSE06 and twice with dielectric-dependent PBE0, 6 runs (98 atoms): 404 to 908 s each on 16 vCPUs (AMD EPYC, Intel Xeon).", "melt and quench of the insulator on the channel with PET-MAD, 10 runs (289 atoms): 1,062 to 3,374 s each on 16 vCPUs (AMD EPYC, Intel Xeon).", "r²SCAN relaxation of the stack in the DFT code, 10 runs (379 atoms): 439 to 1,462 s each on 16 vCPUs (AMD EPYC, Intel Xeon)."]}